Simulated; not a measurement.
{"guest": "O", "face": "IrAl(110)", "about": "O on the face and between the atoms under it. That bears on whether it gathers at the face of a growing film of IrAl, or is buried in it. The face was cut from the crystal with a = 3.01 Å, with Al and Ir outermost.", "coverage": "3 O atoms in the cell, or 5.9 on each nm². One goes under the face while the others stay on their sites.", "method": "Plane-wave PAW DFT in VASP 6.6.1, with its usual datasets at 450 eV. rev-vdW-DF2 made the structures, from the proposals of the learned potential PET-MAD. RPBE, BEEF-vdW and r²SCAN+rVV10 are single points on those, with all lengths scaled to each one's own lattice. The face is an ideal one, in a small cell with no other defect, and energies are electronic unless they say otherwise. The slab is Al24Ir24, 10.8 Å thick with its lowest 16 atoms held, in a cell of 0.51 nm² by 24.1 Å. Its k-mesh is 3×3 for structures and 5×5 for energies, which are extrapolated from a Gaussian smearing of 0.2 eV, and have a dipole correction. The slab's runs have no spin, and each state was tested for a magnet from one start in rev-vdW-DF2. Against rev-vdW-DF2's, lengths are +0.8% in RPBE, +0.5% in BEEF-vdW, -0.5% in r²SCAN+rVV10. A depth is measured from the surface that a ball of radius 4 Å traces as it rolls over the film's nuclei. An atom is on the face where that is negative, shallow down to 2.15 Å, and deep from there to 4.3 Å.", "search": "PET-MAD relaxed 64 layers on the lone atom's sites, and DFT 2 of them. The layer is the lowest whose atoms all stay apart and on the face. The atom that goes under is PET-MAD's most weakly bound, among those whose removal moves no other by over 0.9 Å, if there are any. PET-MAD relaxed 414 starts of that atom, on the face and under it, and found 60 minima that leave the other atoms on their sites. DFT relaxed the lowest few of each zone, and also started in up to three shallow holes where PET-MAD has no minimum. A zone's state is the lowest that ended there. Any structure in which whole planes of the film had slid was set aside, even if lower, since these values are for the unfaulted film. PET-MAD then tried 96 bands between near minima, and 48 pushes of the atom. A top is the highest saddle that DFT converged on the lowest route that was found between two states, and was followed down on both sides. A route may begin at any site on the face whose depth is less than −0.8 Å, since moves along the face are taken to be easier. A lower state or route may exist, and a hop this near the face needn't have the bulk's barrier. Last, as a test, each buried state with a film atom over 0.6 Å off its clean site was shaken at random, by about 0.08 Å an atom, and relaxed again. One such shake can miss an unstable state.", "known_errors": ["Our check against measurements, mostly quoted ones, had only lone atoms in pure metals, with no halogen and only two on a lattice site. It added the interstitials' zero-point energies. For the deepest H's energy against the enthalpy of solution in the bulk, in 14 cases (H), rev-vdW-DF2 was off by a mean 0.11 eV (24% of their mean size), and by 21% in the changes between them, which met our mark. The first figure is 42% in RPBE, 52% in BEEF-vdW and 23% in r²SCAN+rVV10. For the face's state against the deepest, beside the enthalpy of segregation, in 15 cases (C, S, Si and H), rev-vdW-DF2 was off by a mean 0.29 eV (23% of their mean size), and by 56% in the changes between them, which missed our mark. The first figure is 25% in RPBE, 25% in BEEF-vdW and 30% in r²SCAN+rVV10. Those on a lattice site were off by 0.70 eV (50%) and 0.75 eV (79%), against measurements that we had marked beforehand as weak.", "For the barriers against measured ones, most of which are of diffusion in the bulk and were set beside the inner hop's, in 15 cases (C, H, N and O), rev-vdW-DF2 was off by a mean 0.24 eV (18% of their mean size), and by 34% in the changes between them, which missed our mark. The first figure is 17% in RPBE, 19% in BEEF-vdW and 19% in r²SCAN+rVV10.", "In random samples, the differences between a case's states and tops moved by a mean 0.01 eV (1% of their mean size) and at most 0.10 eV, in 174 cases, with two more k-points each way in rev-vdW-DF2. Lone atoms' formation energies then moved by a mean 0.01 eV (1% of their mean size) and at most 0.14 eV, in 171 cases. The Bader charges' grid wasn't tested.", "Our DFT code, a second code with its own datasets, differed on the energies between states and tops by a mean 0.02 eV (1% of their mean size) and at most 0.14 eV, in 122 cases, and in r²SCAN+rVV10 by a mean 0.02 eV (1% of their mean size) and at most 0.15 eV, in 122 cases. It didn't repeat the formation energies.", "On lattice sites, a larger slab moved those differences in rev-vdW-DF2 by a mean 0.11 eV (13% of their mean size) and at most 0.53 eV, in 18 cases, and the formation energies by a mean 0.09 eV (5% of their mean size) and at most 0.59 eV, in 20 cases.", "Between the atoms, a larger slab moved those differences in rev-vdW-DF2 by a mean 0.08 eV (4% of their mean size) and at most 0.37 eV, in 9 cases, and the formation energies by a mean 0.05 eV (4% of their mean size) and at most 0.20 eV, in 9 cases.", "With three times the starts, on the same potential, 1 of 119 states and 1 of 15 tops were new or over 0.05 eV lower."], "states": {"on the face": {"mean_formation_energy_eV": {"from": "H2O less H2, in the gas", "rev-vdW-DF2": -0.63, "RPBE": -0.22, "BEEF-vdW": -0.53, "r²SCAN+rVV10": -0.65, "range": "0.43 eV, 85% of their mean size", "signs": "agree"}, "in_rev-vdW-DF2": {"depth_Å": -1.29, "height_over_the_clean_face's_outermost_atoms_Å": 1.05, "nearest_neighbours_Å": {"Al": [1.82, 1.83], "Ir": [2.18]}, "nearest_other_guest_Å": 3.02, "bader_charge_e": -1.36, "largest_move_of_a_film_atom_Å": 0.36, "strain_energy_of_the_film_without_its_guests_on_the_structures_mesh_eV": 0.89, "wavenumbers_cm-1": "281 446 538", "it_and_its_neighbours_Å": "O 0.00 0.00 1.05; Al -1.60 0.46 0.33; Al 0.92 -1.24 0.07; Ir 0.97 1.35 -0.35; O -2.37 1.88 1.14; O 2.44 3.48 1.05"}}, "shallow": {"energy_over_that_on_the_face_eV": {"rev-vdW-DF2": 2.55, "RPBE": 2.73, "BEEF-vdW": 2.64, "r²SCAN+rVV10": 2.8, "range": "0.25 eV, 9% of their mean size", "signs": "agree"}, "in_rev-vdW-DF2": {"depth_Å": 1.09, "height_over_the_clean_face's_outermost_atoms_Å": -1.13, "nearest_neighbours_Å": {"Al": [1.82, 1.89], "Ir": [2.16, 2.17]}, "nearest_other_guest_Å": 2.73, "bader_charge_e": -1.31, "largest_move_of_a_film_atom_Å": 0.58, "strain_energy_of_the_film_without_its_guests_on_the_structures_mesh_eV": 2.37, "wavenumbers_cm-1": "305 404 577", "it_and_its_neighbours_Å": "O 0.00 0.00 -1.13; Al -0.88 -1.25 -2.12; Al 0.46 0.66 0.58; Ir -0.71 1.61 -2.39; Ir 1.76 -0.14 -2.39; O 1.21 -0.90 1.14; O -1.25 0.84 1.14"}}, "deep": {"energy_over_that_on_the_face_eV": {"rev-vdW-DF2": 3.61, "RPBE": 3.77, "BEEF-vdW": 3.76, "r²SCAN+rVV10": 4.04, "range": "0.43 eV, 11% of their mean size", "signs": "agree"}, "in_rev-vdW-DF2": {"depth_Å": 3.39, "height_over_the_clean_face's_outermost_atoms_Å": -3.52, "nearest_neighbours_Å": {"Al": [1.85, 1.86], "Ir": [2.05, 2.05]}, "nearest_other_guest_Å": 4.9, "bader_charge_e": -1.41, "largest_move_of_a_film_atom_Å": 0.73, "strain_energy_of_the_film_without_its_guests_on_the_structures_mesh_eV": 3.05, "wavenumbers_cm-1": "397 465 639", "it_and_its_neighbours_Å": "O 0.00 0.00 -3.52; Al -0.84 1.42 -4.35; Al 1.63 -0.33 -4.35; Ir 0.48 0.71 -1.67; Ir -0.99 -1.44 -4.60; O 0.15 -0.06 1.37; O -2.22 1.80 1.19"}}}, "barriers": {"rates": "By transition-state theory for one atom, at kT/h over the highest in free energy of the top and the two states, with no tunnelling or count of equivalent paths. Only that atom vibrates, harmonically and as in rev-vdW-DF2, with modes under 50 cm⁻¹ raised to that. At a top it has the two modes across its own motion.", "°C": [200, 300, 400], "from the face to the shallow state": {"route": "PET-MAD's route has 4 saddles, of which DFT tried the highest 1. DFT tried the tops of 2 routes.", "inward": {"barrier_eV": {"rev-vdW-DF2": 2.67, "RPBE": 2.78, "BEEF-vdW": 2.68, "r²SCAN+rVV10": 2.9, "range": "0.23 eV, 8% of their mean size"}, "rev-vdW-DF2_zero_point_change_to_the_top_eV": -0.02, "rev-vdW-DF2_prefactor_at_300_°C_per_s": "6.1e+12", "log10_rate_constant_per_s": {"rev-vdW-DF2": [-15.5, -10.5, -7.1], "RPBE": [-16.7, -11.5, -7.9], "BEEF-vdW": [-15.6, -10.6, -7.1], "r²SCAN+rVV10": [-17.9, -12.6, -8.8], "range": [2.4, 2.1, 1.7]}}, "outward": {"barrier_eV": {"rev-vdW-DF2": 0.12, "RPBE": 0.05, "BEEF-vdW": 0.04, "r²SCAN+rVV10": 0.1, "range": "0.08 eV, of values near zero"}, "rev-vdW-DF2_zero_point_change_to_the_top_eV": -0.02, "rev-vdW-DF2_prefactor_at_300_°C_per_s": "6.3e+12", "log10_rate_constant_per_s": {"rev-vdW-DF2": [11.7, 11.9, 12.1], "RPBE": [12.4, 12.5, 12.6], "BEEF-vdW": [12.5, 12.6, 12.7], "r²SCAN+rVV10": [11.9, 12.1, 12.2], "range": [0.8, 0.7, 0.6]}}, "top_in_rev-vdW-DF2": {"depth_Å": 0.81, "height_over_the_clean_face's_outermost_atoms_Å": -0.9, "nearest_neighbours_Å": {"Al": [1.85, 1.89], "Ir": [2.11, 2.18]}, "nearest_other_guest_Å": 2.57, "bader_charge_e": -1.32, "largest_move_of_a_film_atom_Å": 0.67, "strain_energy_of_the_film_without_its_guests_on_the_structures_mesh_eV": 2.75, "wavenumbers_cm-1": "439 532", "it_and_its_neighbours_Å": "O 0.00 0.00 -0.90; Al -1.21 -0.56 -2.18; Al 0.22 1.13 0.60; Ir 1.39 0.48 -2.41; Ir -0.08 -1.99 -0.02; O 1.31 -0.08 1.32; O -1.47 1.19 1.26"}, "minima_on_its_two_sides_in_rev-vdW-DF2": {"outer": {"is": "with a further guest on another site", "depth_Å": 0.08, "eV_against_the_top_on_the_structures_mesh": -0.84}, "inner": {"is": "shallow", "depth_Å": 0.88, "eV_against_the_top_on_the_structures_mesh": -0.08}}}, "from the shallow state to the deep state": {"route": "PET-MAD's route has 4 saddles, of which DFT tried the highest 3. DFT tried the tops of 3 routes.", "inward": {"no_single_barrier_or_rate": "In rev-vdW-DF2 on the structures' mesh, the route passes a minimum 0.68 eV under this state, at a depth of 0.1 Å, from which it has to climb 2.38 eV. That minimum would hold the atom, and the top's height wouldn't give the time that this way takes.", "top_over_this_state_eV": {"rev-vdW-DF2": 1.7, "RPBE": 1.66, "BEEF-vdW": 1.72, "r²SCAN+rVV10": 1.88, "range": "0.22 eV, 13% of their mean size"}}, "outward": {"no_single_barrier_or_rate": "In rev-vdW-DF2 on the structures' mesh, the route passes a minimum 1.75 eV under this state, at a depth of 0.1 Å, from which it has to climb 0.84 eV. That minimum would hold the atom, and the top's height wouldn't give the time that this way takes.", "top_over_this_state_eV": {"rev-vdW-DF2": 0.64, "RPBE": 0.62, "BEEF-vdW": 0.6, "r²SCAN+rVV10": 0.64, "range": "0.04 eV, 6% of their mean size"}}, "top_in_rev-vdW-DF2": {"depth_Å": 2.04, "height_over_the_clean_face's_outermost_atoms_Å": -2.3, "nearest_neighbours_Å": {"Al": [1.77, 1.78], "Ir": [2.0]}, "nearest_other_guest_Å": 3.12, "bader_charge_e": -1.34, "largest_move_of_a_film_atom_Å": 0.79, "strain_energy_of_the_film_without_its_guests_on_the_structures_mesh_eV": 3.72, "wavenumbers_cm-1": "590 684", "it_and_its_neighbours_Å": "O 0.00 0.00 -2.30; Al 0.92 -1.50 -2.09; Al -1.74 0.35 -2.12; Ir 1.15 1.64 -2.33; O 2.67 -0.88 1.32; O 0.39 0.64 0.73"}, "minima_on_its_two_sides_in_rev-vdW-DF2": {"outer": {"is": "with a further guest on another site", "depth_Å": 0.06, "eV_against_the_top_on_the_structures_mesh": -2.38}, "inner": {"is": "deep", "depth_Å": 2.7, "eV_against_the_top_on_the_structures_mesh": -0.42}}}}, "doubts": ["Some of these results are doubtful; see the notes after them."], "notes_on_the_results": {"doubts": ["The shallow state isn't the lowest that was found. A structure with a further guest on another site lies 0.68 eV lower, in rev-vdW-DF2 on the structures' mesh, and such structures weren't sought for themselves.", "The deep state has a whole plane of the film shifted sideways by 0.3 Å, so its energy may depend on the slab's size.", "The top before the shallow state is mainly a motion of other atoms than the one that goes in, so its prefactors are rough."]}, "run_times": ["rev-vdW-DF2 single points on a crystal at several volumes in VASP (2 atoms): 395 s on 16 vCPUs (AMD EPYC).", "RPBE single points on a crystal at several volumes in VASP (2 atoms): 24 s on 16 vCPUs (AMD EPYC).", "BEEF-vdW single points on a crystal at several volumes in VASP (2 atoms): 438 s on 16 vCPUs (AMD EPYC).", "r²SCAN+rVV10 single points on a crystal at several volumes in VASP (2 atoms): 107 s on 16 vCPUs (AMD EPYC).", "a search with the learned potential PET-MAD, 9 runs (48 to 51 atoms): 21 to 1,729 s each on 16 vCPUs (AMD EPYC, Intel Xeon).", "rev-vdW-DF2 relaxation of a slab in VASP, with the learned potential PET-MAD choosing the steps, 20 runs (48 to 51 atoms): 263 to 2,059 s each on 16 vCPUs (AMD EPYC, Intel Xeon).", "rev-vdW-DF2 single point on a slab in VASP, with Bader's charges by critic2, 9 runs (48 to 51 atoms): 303 to 508 s each on 16 vCPUs (AMD EPYC, Intel Xeon).", "RPBE, BEEF-vdW and r²SCAN+rVV10 single points on a slab in VASP, 6 runs (48 to 51 atoms): 1,191 to 2,039 s each on 16 vCPUs (AMD EPYC, Intel Xeon).", "rev-vdW-DF2 test for spin in VASP (48 atoms): 706 s on 16 vCPUs (AMD EPYC).", "rev-vdW-DF2 test for spin, force constants of a guest, and single point without it in VASP, 6 runs (51 atoms): 756 to 1,173 s each on 16 vCPUs (AMD EPYC).", "rev-vdW-DF2 search for a saddle in VASP, with the learned potential PET-MAD choosing the steps, 13 runs (51 atoms): 420 to 1,558 s each on 16 vCPUs (AMD EPYC, Intel Xeon).", "rev-vdW-DF2 relaxations from a saddle's two sides in VASP, with the learned potential PET-MAD choosing the steps, 4 runs (51 atoms): 686 to 2,327 s each on 16 vCPUs (AMD EPYC, Intel Xeon).", "rev-vdW-DF2 relaxation of a molecule, and its single points in four functionals, in VASP, 2 runs (2 to 3 atoms): 132 to 209 s each on 16 vCPUs (AMD EPYC)."]}